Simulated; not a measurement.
{"formula": "FeSnF6", "space_group": "P-1", "property": "refractive index and optical absorption", "method": {"name": "r²SCAN+U by independent particles, moved to HSE06's gap, without excitons, local fields, phonons or spin–orbit coupling", "program": "dft", "known_error": "We have no test on magnets, and in our tests on 54 other crystals with direct gaps over 1.2 eV, it missed the refractive index measured below the gap by 3% on average."}, "notes": ["In a magnet one shift for all transitions is crude, and those within an ion's own shell, which colour many such crystals, are missing.", "The onsets share the error of HSE06's gap. In our tests on 44 magnetic insulators of 3d metals, HSE06 missed the measured gap, mostly an edge of absorption, by 0.7 eV on average, and was usually too wide.", "The remaining notes are on the crystal's structure and ground state.", "In our tests on five chlorides and bromides, the gap in r²SCAN with a U was up to 1.5 eV too narrow. We have tested no fluoride, whose gap may be several eV too narrow.", "r²SCAN+U can choose the wrong magnetic order, or give one to a crystal that really has none.", "With a U, an order of the d orbitals can distort a crystal far more than it really does."], "caution": "Some of these results are doubtful; see the notes after them.", "structure": {"cell": {"a": 5.111, "b": 5.171, "c": 5.579, "alpha": 63.43, "beta": 63.11, "gamma": 60.93}, "sites": [["Fe", "1a", 0, 0, 0], ["Sn", "1h", 0.5, 0.5, 0.5], ["F", "2i", 0.1247, 0.3868, 0.7454], ["F", "2i", 0.2512, 0.8671, 0.2604], ["F", "2i", 0.3928, 0.7468, 0.7381]], "relaxed_in": "r²SCAN+U (U = 2.5 eV on Fe)", "starting_structure": "a calculated one from the Materials Project"}, "values": {"refractive_index_at_long_wavelengths": 1.49, "electronic_permittivity": 2.23, "refractive_index_at_589_nm": 1.51, "refractive_index_at_589_nm_by_polarisation": {"at 51° from a": 1.5, "at 30° from b": 1.51, "at 35° from c": 1.51}, "birefringence_at_long_wavelengths": 0.01, "birefringence_at_589_nm": 0.013, "abbe_number": null, "onset_of_direct_absorption_at_1_per_μm_eV": 3.86, "onset_above_band_gap_eV": 1.35, "onset_of_direct_absorption_at_10_per_μm_eV": 6.01, "direct_absorption_at_589_nm_per_μm": 0, "efficiency_of_an_ideal_solar_cell_0.5_μm_thick_by_direct_absorption_percent": 1.0}, "ground_state": {"method": "r²SCAN+U", "program": "dft", "energy_above_hull_meV_per_atom": 0, "magnetic_order": "antiferromagnetic"}, "notes_on_the_results": {"notes": ["Every transition is moved up by 0.62 eV, which makes the least direct gap 2.51 eV, as in HSE06. That is also its band gap.", "The transition across r²SCAN+U's least direct gap is forbidden or nearly so: its Kane energy 2|p|²/m is under 0.01 eV. No transition at that point up to 3.0 eV higher has a mean Kane energy of 1 eV.", "Direct absorption that is under 1 per μm, but can still matter in a thick piece, begins at the least direct gap of 2.51 eV.", "Some polarisation reaches 1 per μm at 3.75 eV, but from 4.46 to 5.10 eV none does, and only at 5.38 eV do they all.", "Up to 10 eV, the mean ε₂, smoothed, has peaks of 0.71 at 6.3 eV and 1.3 at 8.5 eV.", "The mean index rises by 0.0113 from 656 to 486 nm, for an Abbe number of 45.1, which doesn't count, since the crystal absorbs at or near those wavelengths.", "Sunlight (AM1.5G) offers 6.0 mA/cm² above the band gap of 2.51 eV, of which a film 500 nm thick on a mirror, with no reflection at its front, absorbs 0.5. With only the radiative loss of a perfect absorber with that gap, a film's efficiency would be 1.0%.", "A weaker band lies below the main absorption, and the onset at 1 per μm may be either's.", "The remaining notes are on the crystal's structure and ground state.", "The crystal's relaxation began in space group R-3 with 8 atoms in the primitive cell, and didn't keep that symmetry."]}, "run_times": {"this_property": ["HSE06 single point (32 atoms, 3×3×3 k-mesh, spin-polarised): 14 min on 32 vCPUs (Intel Xeon).", "r²SCAN+U single point with independent-particle optics, 2 runs (32 atoms, 96 k-points, spin-polarised): 4.8 min (1 k-point for the optics, 66 empty bands) and 66 min (115 empty bands) on 16 vCPUs.", "Together these used 26 vCPU-hours."]}}